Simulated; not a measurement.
{"formula": "VMnCAs", "space_group": "P-3m1", "property": "plasma frequency and Fermi velocity", "method": {"name": "r²SCAN", "program": "The DFT code and BoltzTraP2 26.3.1", "known_error": "In our tests on 28 metals, its plasma frequencies missed the measured ones by 13% in the median and were mostly too high, most of all in the magnets Fe and FeSn, at 1.7 and 2.6 times the measured."}, "notes": ["BoltzTraP2 interpolated the bands from 2227 irreducible k-points. The sums over the Fermi surface are at 300 K, without spin–orbit coupling, averaged over magnetic domains. The plasma frequency is Drude's, unscreened. All electrons are taken to have one mean free path λ, which isn't calculated. Correlations that make electrons heavier are left out.", "These are the figures of the magnetic order that is given, and can change much with that order.", "The remaining notes are on the crystal's structure and ground state.", "r²SCAN can give a metal moments that are too large, or that the real one lacks, and can choose the wrong order."], "caution": "The crystal's structure or ground state is in some doubt; see the notes after the results.", "structure": {"cell": {"a": 3.105, "c": 11.349}, "sites": [["V", "2d", "1/3", "2/3", 0.0921], ["Mn", "2d", "1/3", "2/3", 0.4076], ["C", "1a", 0, 0, 0], ["C", "1b", 0, 0, 0.5], ["As", "2d", "1/3", "2/3", 0.7506]], "relaxed_in": "r²SCAN", "starting_structure": "a calculated one from the Open Quantum Materials Database"}, "values": {"plasma_frequency_eV": 2.35, "rms_fermi_velocity_1e5_m_per_s": 2.68, "resistivity_times_mean_free_path_1e-16_ohm_m2": 25.9, "lowest_plasma_frequency_eV": 2.26, "highest_plasma_frequency_eV": 2.51, "resistivity_times_mean_free_path_along_best_axis_1e-16_ohm_m2": 23.5, "resistivity_times_mean_free_path_along_worst_axis_1e-16_ohm_m2": 27.2}, "ground_state": {"method": "r²SCAN", "program": "dft", "energy_above_hull_meV_per_atom": 192, "magnetic_order": "antiferromagnetic"}, "notes_on_the_results": {"notes": ["The plasma frequency is 2.26 eV in the ab plane and 2.51 along c, with a root mean square of 2.35. On their own k-mesh, these sums have 0.35 states per eV and atom at the Fermi level.", "The resistivity times λ is 27.2 × 10⁻¹⁶ Ω m² in the ab plane and 23.5 along c, with a harmonic mean of 25.9.", "The remaining notes are on the crystal's structure and ground state.", "In its magnetic order, a distortion shifts atoms by up to 0.01 Å, which is averaged out in the structure that is given."]}, "run_times": {"this_property": ["r²SCAN single point with band energies, 11 runs (16 atoms, 576 k-points, spin-polarised): from 22 s (bands at 112 k-points) to 2.9 min (bands at 557 k-points) on 16 vCPUs, summing to 14 min.", "BoltzTraP2, band interpolation and Boltzmann transport, 4 runs (16 atoms, 14 bands): from 5 s (112 irreducible k-points) to 29 s (2,227 irreducible k-points) on 4 vCPUs (AMD EPYC), summing to 48 s.", "Together these used 3.7 vCPU-hours."]}}